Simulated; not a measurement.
{"film": "amorphous InGaZnO₄ (cooled at 3 K/ps)", "defect": "none", "method": "Plane-wave PAW DFT in VASP 6.6.1, with the potentials In_d, Ga_d_GW, Zn, O and H, at 450 eV, in a periodic amorphous cell of about 72 metal atoms, made self-consistent at the one k-point (¼, ¼, ¼). Each run begins with a rough one in PBEsol, which in a charged cell gives a BRMIX warning, as it starts from neutral atoms. Every run is a single point at a structure that r²SCAN relaxed in our DFT code, in a cell that a learned potential had quenched. The O K edge is the absorption of X-rays by one O's 1s electron, in the dipole approximation, as the mean of three polarisations. The cell is made self-consistent, without spin, with a whole 1s electron or half of one taken from that O and from the cell, in the meta-GGA r²SCAN or LAK. With that density held, the empty levels are found at four special k-points. A line's energy is its level, plus the cost in total energy of the whole hole in the same functional, plus one constant for each method, which puts crystalline ZnO's highest peak at 537.6 eV, the median of seven published spectra, which span 1.1 eV. Lines are Gaussians, 1 eV wide at half height, and there are no vibrations or excitations of a second electron. Everything is for 528 to 548 eV. The edge is where the cross-section first reaches 0.25 Mb, the mean energy is weighted by it, and a peak is a maximum that stands out by 3% of the highest. An initial-state shift is the depth of r²SCAN's 1s level with no hole, less the mean in the perfect cell. The O were drawn at random. In, Ga and Zn count as bonded to O within 2.65, 2.35 and 2.5 Å, and to H within 2.45, 2.2 and 2.25, and H to O within 1.3.", "film's_making": "The film is modelled by 8 cubic, periodic and stoichiometric cells of 168 atoms, with no surface and no hydrogen of their own. A learned potential cooled each from a melt, at 3 K/ps from 1,900 to 700 K, at no pressure. r²SCAN relaxed the cells to zero pressure, though a cube keeps a shear stress of about 1 GPa, and aged them: it put a vacancy (neutral, and +2) or a proton at each O, or a hydride beside each metal atom, relaxed, undid that and relaxed again, and kept any form that was over 0.04 eV lower with no O–O or metal–metal bond. A wider search can still find lower ones. A sputtered or ALD film isn't made so, and its structure may differ.", "known_errors": "At three sites in r²SCAN with a whole hole, a 3×3×3 mesh in place of the four k-points changed the cross-section by 1% on average, and moved the edge and peaks by at most 0.1 eV, though a faint peak can come or go. No larger cell was tried, and no second code has repeated a spectrum.", "lab_check": "Six measured peaks of crystalline β-Ga₂O₃, In₂O₃ and Mg(OH)₂ were compared with our nearest ones. On the scale that we had fixed beforehand, from the highest peaks of ZnO and MgO, r²SCAN's with a whole hole were 1.0 eV off on average, or 30% of the peaks' spacing, which misses our bar of 15%. That matched different peaks of MgO, so after seeing the spectra we set the scale here on ZnO alone. On it the miss is 0.5 eV (15%) with a whole hole in either functional, which is no fresh test. Half a hole does as well on the oxides, but gives no separate first peak in the hydroxide. The heights weren't checked, and we found no measured spectrum of a film like these or of a defect.", "series": "O K edges: perfect cells of amorphous InGaZnO₄ (cooled at 3 K/ps)", "cell": {"name": "cell 8", "atoms": "In24 Ga24 Zn24 O96", "side_Å": 12.8, "film's_density_g/cm³": 5.88}, "atoms": [{"O": "atom 111", "neighbours_(and_how_many_O_each_metal_has)": "Ga at 1.85 Å (4 O), In at 2.02 Å (5 O), In at 2.13 Å (5 O)", "initial-state_shift_in_r²SCAN_eV": 0.3, "cross-section_in_Mb_at_every_0.5_eV_from_528_eV": {"r²SCAN, whole hole": "0.00 0.00 0.00 0.00 0.00 0.01 0.06 0.16 0.30 0.53 0.86 1.06 0.99 0.76 0.59 0.58 0.59 0.57 0.59 0.65 0.83 0.93 0.80 0.71 0.67 0.57 0.44 0.38 0.39 0.39 0.39 0.40 0.39 0.35 0.33 0.34 0.33 0.35 0.37 0.39 0.41"}, "peaks_in_eV_(and_Mb)": {"r²SCAN, whole hole": "533.6 (1.06), 538.4 (0.93)", "r²SCAN, half a hole": "533.7 (1.02), 538.4 (0.99)", "LAK, whole hole": "533.5 (1.04), 538.4 (0.90), 543.7 (0.40)"}, "edge_eV": {"r²SCAN, whole hole": 531.83, "r²SCAN, half a hole": 531.69, "LAK, whole hole": 531.79}, "mean_energy_eV": {"r²SCAN, whole hole": 538.62, "r²SCAN, half a hole": 538.85, "LAK, whole hole": 538.61}}, {"O": "atom 72", "neighbours_(and_how_many_O_each_metal_has)": "Ga at 1.89 Å (5 O), Zn at 2.11 Å (5 O), In at 2.13 Å (6 O), In at 2.25 Å (6 O)", "initial-state_shift_in_r²SCAN_eV": 0.22, "cross-section_in_Mb_at_every_0.5_eV_from_528_eV": {"r²SCAN, whole hole": "0.00 0.00 0.00 0.00 0.00 0.00 0.01 0.04 0.13 0.29 0.59 1.07 1.34 1.22 1.07 0.79 0.59 0.60 0.67 0.75 0.76 0.69 0.61 0.56 0.56 0.59 0.57 0.53 0.48 0.41 0.38 0.37 0.36 0.38 0.38 0.35 0.30 0.29 0.30 0.32 0.35"}, "peaks_in_eV_(and_Mb)": {"r²SCAN, whole hole": "534.0 (1.34), 537.8 (0.77)", "r²SCAN, half a hole": "535.0 (1.23), 537.7 (0.93), 540.4 (0.76)", "LAK, whole hole": "533.9 (1.28), 537.6 (0.74), 540.6 (0.57)"}, "edge_eV": {"r²SCAN, whole hole": 532.39, "r²SCAN, half a hole": 532.37, "LAK, whole hole": 532.35}, "mean_energy_eV": {"r²SCAN, whole hole": 538.52, "r²SCAN, half a hole": 538.77, "LAK, whole hole": 538.51}}, {"O": "atom 136", "neighbours_(and_how_many_O_each_metal_has)": "Zn at 2.06 Å (4 O), In at 2.11 Å (6 O), In at 2.23 Å (6 O), In at 2.29 Å (6 O)", "initial-state_shift_in_r²SCAN_eV": -0.2, "cross-section_in_Mb_at_every_0.5_eV_from_528_eV": {"r²SCAN, whole hole": "0.00 0.00 0.00 0.00 0.00 0.03 0.11 0.33 0.71 1.04 1.06 0.91 0.74 0.61 0.54 0.52 0.58 0.67 0.71 0.69 0.68 0.71 0.74 0.70 0.62 0.52 0.41 0.34 0.30 0.27 0.28 0.28 0.29 0.31 0.35 0.37 0.35 0.34 0.35 0.37 0.38"}, "peaks_in_eV_(and_Mb)": {"r²SCAN, whole hole": "532.7 (1.08), 537.0 (0.71), 538.9 (0.74), 545.4 (0.37)", "r²SCAN, half a hole": "533.2 (1.17), 538.7 (0.92)", "LAK, whole hole": "532.7 (1.04), 536.9 (0.68), 538.8 (0.69), 545.4 (0.37)"}, "edge_eV": {"r²SCAN, whole hole": 531.37, "r²SCAN, half a hole": 531.28, "LAK, whole hole": 531.29}, "mean_energy_eV": {"r²SCAN, whole hole": 538.13, "r²SCAN, half a hole": 538.21, "LAK, whole hole": 538.1}}, {"O": "atom 113", "neighbours_(and_how_many_O_each_metal_has)": "Zn at 1.97 Å (4 O), Zn at 2.13 Å (5 O), In at 2.18 Å (6 O), In at 2.21 Å (5 O)", "initial-state_shift_in_r²SCAN_eV": 0.37, "cross-section_in_Mb_at_every_0.5_eV_from_528_eV": {"r²SCAN, whole hole": "0.00 0.00 0.00 0.00 0.00 0.01 0.04 0.11 0.32 0.76 1.22 1.27 1.05 0.92 0.86 0.75 0.62 0.56 0.57 0.57 0.53 0.50 0.49 0.53 0.55 0.52 0.49 0.49 0.46 0.40 0.37 0.36 0.36 0.39 0.43 0.43 0.39 0.36 0.35 0.36 0.38"}, "peaks_in_eV_(and_Mb)": {"r²SCAN, whole hole": "533.3 (1.30), 539.9 (0.55), 545.2 (0.44)", "r²SCAN, half a hole": "533.4 (1.30), 539.5 (0.70), 544.7 (0.49)", "LAK, whole hole": "533.1 (1.31), 539.8 (0.53), 545.1 (0.44)"}, "edge_eV": {"r²SCAN, whole hole": 531.89, "r²SCAN, half a hole": 531.76, "LAK, whole hole": 531.81}, "mean_energy_eV": {"r²SCAN, whole hole": 538.35, "r²SCAN, half a hole": 538.48, "LAK, whole hole": 538.29}}, {"O": "atom 103", "neighbours_(and_how_many_O_each_metal_has)": "Ga at 1.83 Å (4 O), Zn at 2.01 Å (4 O), Zn at 2.05 Å (5 O), Zn at 2.30 Å (5 O)", "initial-state_shift_in_r²SCAN_eV": -0.27, "cross-section_in_Mb_at_every_0.5_eV_from_528_eV": {"r²SCAN, whole hole": "0.00 0.00 0.00 0.00 0.00 0.01 0.04 0.09 0.19 0.37 0.62 0.93 1.16 1.07 0.89 0.84 0.89 0.92 0.79 0.68 0.63 0.59 0.58 0.63 0.64 0.55 0.50 0.56 0.61 0.57 0.49 0.42 0.39 0.37 0.33 0.28 0.28 0.29 0.30 0.30 0.28"}, "peaks_in_eV_(and_Mb)": {"r²SCAN, whole hole": "534.1 (1.17), 536.3 (0.93), 539.8 (0.65), 542.0 (0.61)", "r²SCAN, half a hole": "534.2 (1.09), 536.1 (1.10), 539.5 (0.86), 542.1 (0.80)", "LAK, whole hole": "534.0 (1.13), 536.3 (0.91), 539.8 (0.63), 542.1 (0.58)"}, "edge_eV": {"r²SCAN, whole hole": 532.19, "r²SCAN, half a hole": 532.26, "LAK, whole hole": 532.14}, "mean_energy_eV": {"r²SCAN, whole hole": 538.51, "r²SCAN, half a hole": 538.86, "LAK, whole hole": 538.48}}, {"O": "atom 151", "neighbours_(and_how_many_O_each_metal_has)": "Ga at 1.90 Å (4 O), Ga at 1.92 Å (4 O), Zn at 1.98 Å (4 O), In at 2.39 Å (6 O)", "initial-state_shift_in_r²SCAN_eV": 0.76, "cross-section_in_Mb_at_every_0.5_eV_from_528_eV": {"r²SCAN, whole hole": "0.00 0.00 0.00 0.00 0.00 0.00 0.00 0.01 0.03 0.08 0.20 0.40 0.74 1.21 1.40 1.28 1.12 1.04 0.93 0.91 0.99 1.01 0.86 0.61 0.49 0.48 0.46 0.39 0.34 0.34 0.32 0.29 0.28 0.28 0.29 0.30 0.28 0.27 0.28 0.32 0.38"}, "peaks_in_eV_(and_Mb)": {"r²SCAN, whole hole": "535.0 (1.40), 538.3 (1.02)", "r²SCAN, half a hole": "535.0 (1.17), 536.6 (1.23), 538.6 (1.31)", "LAK, whole hole": "534.9 (1.36), 538.2 (0.97)"}, "edge_eV": {"r²SCAN, whole hole": 533.14, "r²SCAN, half a hole": 533.17, "LAK, whole hole": 533.1}, "mean_energy_eV": {"r²SCAN, whole hole": 538.54, "r²SCAN, half a hole": 538.95, "LAK, whole hole": 538.5}}, {"O": "atom 145", "neighbours_(and_how_many_O_each_metal_has)": "Ga at 1.87 Å (5 O), Ga at 1.89 Å (4 O), Zn at 2.00 Å (4 O), In at 2.24 Å (6 O)", "initial-state_shift_in_r²SCAN_eV": 0.64, "cross-section_in_Mb_at_every_0.5_eV_from_528_eV": {"r²SCAN, whole hole": "0.00 0.00 0.00 0.00 0.00 0.00 0.00 0.01 0.03 0.10 0.25 0.43 0.68 1.00 1.33 1.42 1.08 0.81 0.80 0.80 0.80 0.80 0.70 0.61 0.63 0.64 0.58 0.51 0.44 0.41 0.42 0.43 0.48 0.48 0.41 0.35 0.31 0.28 0.31 0.34 0.35"}, "peaks_in_eV_(and_Mb)": {"r²SCAN, whole hole": "535.3 (1.45), 544.3 (0.49)", "r²SCAN, half a hole": "535.2 (1.33), 537.9 (1.05), 543.8 (0.63)", "LAK, whole hole": "535.3 (1.40), 544.3 (0.48)"}, "edge_eV": {"r²SCAN, whole hole": 533.01, "r²SCAN, half a hole": 533.08, "LAK, whole hole": 532.98}, "mean_energy_eV": {"r²SCAN, whole hole": 538.98, "r²SCAN, half a hole": 539.34, "LAK, whole hole": 538.96}}, {"O": "atom 88", "neighbours_(and_how_many_O_each_metal_has)": "Ga at 1.84 Å (4 O), Ga at 1.97 Å (5 O), In at 2.15 Å (6 O)", "initial-state_shift_in_r²SCAN_eV": -0.57, "cross-section_in_Mb_at_every_0.5_eV_from_528_eV": {"r²SCAN, whole hole": "0.00 0.00 0.00 0.00 0.00 0.02 0.05 0.11 0.24 0.42 0.63 0.82 0.97 0.97 0.85 0.73 0.71 0.74 0.80 0.78 0.70 0.68 0.76 0.80 0.74 0.63 0.53 0.44 0.40 0.39 0.38 0.43 0.44 0.40 0.37 0.37 0.40 0.39 0.38 0.37 0.38"}, "peaks_in_eV_(and_Mb)": {"r²SCAN, whole hole": "534.2 (0.99), 537.2 (0.80), 539.4 (0.80), 543.8 (0.44)", "r²SCAN, half a hole": "534.4 (0.96), 537.1 (0.89), 539.8 (1.01), 543.5 (0.55)", "LAK, whole hole": "534.3 (0.95), 537.0 (0.78), 539.5 (0.75), 543.8 (0.44)"}, "edge_eV": {"r²SCAN, whole hole": 532.04, "r²SCAN, half a hole": 532.03, "LAK, whole hole": 532.02}, "mean_energy_eV": {"r²SCAN, whole hole": 538.79, "r²SCAN, half a hole": 539.13, "LAK, whole hole": 538.81}}], "mean_spectrum_of_those_atoms": {"cross-section_in_Mb_at_every_0.5_eV_from_528_eV": {"r²SCAN, whole hole": "0.00 0.00 0.00 0.00 0.00 0.01 0.04 0.11 0.24 0.45 0.68 0.86 0.96 0.97 0.94 0.86 0.77 0.74 0.73 0.73 0.74 0.74 0.69 0.64 0.61 0.56 0.50 0.45 0.43 0.40 0.38 0.37 0.37 0.37 0.36 0.35 0.33 0.32 0.33 0.35 0.36", "r²SCAN, half a hole": "0.00 0.00 0.00 0.00 0.01 0.02 0.06 0.14 0.26 0.44 0.65 0.82 0.91 0.95 0.99 0.94 0.88 0.86 0.87 0.89 0.90 0.90 0.88 0.84 0.80 0.73 0.64 0.59 0.55 0.51 0.49 0.47 0.47 0.45 0.43 0.40 0.38 0.37 0.38 0.40 0.41", "LAK, whole hole": "0.00 0.00 0.00 0.00 0.00 0.01 0.05 0.12 0.26 0.47 0.69 0.86 0.93 0.94 0.91 0.84 0.75 0.72 0.71 0.70 0.70 0.69 0.65 0.61 0.59 0.54 0.48 0.44 0.42 0.39 0.37 0.37 0.37 0.37 0.36 0.35 0.33 0.32 0.32 0.34 0.36"}, "peaks_in_eV_(and_Mb)": {"r²SCAN, whole hole": "534.3 (0.97)", "r²SCAN, half a hole": "535.0 (0.99), 538.1 (0.90)", "LAK, whole hole": "534.3 (0.94)"}, "edge_eV": {"r²SCAN, whole hole": 532.02, "r²SCAN, half a hole": 531.96, "LAK, whole hole": 531.97}, "mean_energy_eV": {"r²SCAN, whole hole": 538.56, "r²SCAN, half a hole": 538.83, "LAK, whole hole": 538.54}}, "run_times": ["r²SCAN ground state, with core levels and field gradients, in VASP (168 atoms): 799 s on 16 vCPUs (AMD EPYC).", "r²SCAN single point with a core hole, and its absorption at that density, in VASP, 8 runs (168 atoms): 1,365 to 2,828 s each on 16 vCPUs (AMD EPYC, Intel Xeon).", "r²SCAN single point with half a core hole, and its absorption at that density, in VASP, 8 runs (168 atoms): 1,456 to 2,854 s each on 16 vCPUs (AMD EPYC, Intel Xeon).", "LAK single point with a core hole, and its absorption at that density, in VASP, 8 runs (168 atoms): 1,398 to 3,295 s each on 16 vCPUs (AMD EPYC, Intel Xeon).", "LAK ground state, with core levels and field gradients, in VASP (168 atoms): 767 s on 16 vCPUs (AMD EPYC)."]}